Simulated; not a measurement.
{"formula": "CsPb2HgBr8", "space_group": "P-1", "property": "band gap", "method": {"name": "HSE06, without phonons or spin–orbit coupling", "program": "dft", "known_error": "In our tests HSE06 left no gap in two magnets that are measured to have one of about 1 eV or more."}, "notes": ["The calculation keeps the crystal's symmetry, so it could miss a gap that needs orbitals or charges to order, or atoms to pair.", "The remaining notes are on the crystal's structure and ground state.", "Without a U, r²SCAN+rVV10 can turn an insulating oxide or halide with moments into a metal.", "r²SCAN+rVV10 can give a metal moments that are too large, or that the real one lacks, and can choose the wrong order."], "caution": "The crystal's structure or ground state is in some doubt; see the notes after the results.", "structure": {"cell": {"a": 5.896, "b": 7.668, "c": 9.348, "alpha": 89.76, "beta": 108.97, "gamma": 95.48}, "sites": [["Cs", "1a", 0, 0, 0], ["Pb", "2i", 0.3144, 0.584, 0.6822], ["Hg", "1b", 0, 0, 0.5], ["Br", "2i", 0.1477, 0.7652, 0.3672], ["Br", "2i", 0.2214, 0.3157, 0.3821], ["Br", "2i", 0.2514, 0.5025, 0.0055], ["Br", "2i", 0.3904, 0.9404, 0.7837]], "relaxed_in": "r²SCAN+rVV10", "starting_structure": "a calculated one from the Alexandria database"}, "values": {"band_gap_eV": 0.0}, "ground_state": {"method": "r²SCAN+rVV10", "program": "dft", "energy_above_hull_meV_per_atom": 50, "band_gap_eV": 0.0, "band_gap_with_spin_orbit_eV": 0.0, "magnetic_order": "ferromagnetic", "kind_of_order_is_decided_in_this_method": false}, "notes_on_the_results": {"notes": ["Neither spin has a gap at the Fermi level in HSE06.", "The remaining notes are on the crystal's structure and ground state.", "The crystal's relaxation moved far from the starting structure.", "The magnetic order is undecided, since no order with opposed spins was tried.", "The ground state's Fermi level lies about 1.3 eV below a gap of about 0.9 eV, with 1 hole between them for every 12 atoms."]}, "run_times": {"this_property": ["HSE06 single point with band energies (12 atoms, 45 k-points, bands at 14 k-points, spin-polarised): 73 s on 32 vCPUs (Intel Xeon)."]}}